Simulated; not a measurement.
{"formula": "La4TaN5", "space_group": "I4", "property": "relaxed structure and formation energy", "method": {"name": "r²SCAN", "program": "dft", "known_error": "On compounds other than oxides and halides in our tests, it missed measured formation enthalpies by 0.06 eV per atom and volumes by 1.6% on average. Its competing phases and elements may have used any of our builds. Put on one zero, their energies agreed within 0.13 meV per atom in nine of ten, but about one magnetic run in fifty ended in another state."}, "notes": ["A learned potential took the relaxation's first steps, and DFT finished it. No distortion of lower symmetry was looked for, except any that an order of spins or orbitals brings, so the crystal may be unstable against one.", "The values with spin–orbit coupling rest on a further run, with no atom moved. All the others leave it out.", "The hull is built from a list of measured and predicted phases of these elements, in the same method. Most of those were relaxed by a learned potential and then loosely by DFT, which in a few left the potential's cell as it was.", "In our tests the cohesive energies of 22 transition metals missed by 0.4 eV per atom on average, and a compound carries its elements' errors in proportion.", "The states at the Fermi level are averaged over about 0.1 eV.", "A label such as N1 counts that element's sites, in the structure's order.", "The formation energy is relative to double hcp La, bcc Ta and N₂ molecules.", "Our list of phases has no other structure of this formula, so none was compared."], "structure": {"cell": {"a": 7.954, "c": 5.322}, "sites": [["La", "8c", 0.1083, 0.3046, 0], ["Ta", "2a", 0, 0, 0.4426], ["N", "2a", 0, 0, 0.0848], ["N", "8c", 0.0872, 0.2548, 0.4964]], "relaxed_in": "r²SCAN", "before_relaxation": {"source": "a calculated one from the Alexandria database", "space_group": "I4", "cell": {"a": 7.964, "c": 5.332}, "sites": [["La", "8c", 0.1083, 0.3038, 0], ["Ta", "2a", 0, 0, 0.4439], ["N", "2a", 0, 0, 0.0833], ["N", "8c", 0.0874, 0.2569, 0.496]]}}, "values": {"formation_energy_eV_per_atom": -1.496, "energy_above_hull_meV_per_atom": 29, "cohesive_energy_eV_per_atom": 6.26, "band_gap_eV": 0.0, "states_at_fermi_level_per_eV_per_atom": 0.32, "unenhanced_sommerfeld_coefficient_mJ_per_K2_per_mol_of_atoms": 0.75, "density_g_per_cm3": 7.96, "volume_Å3_per_atom": 16.83, "magnetic_order": "none", "formation_energy_with_spin_orbit_eV_per_atom": -1.494, "band_gap_with_spin_orbit_eV": 0.0, "states_at_fermi_level_with_spin_orbit_per_eV_per_atom": 0.32, "dimensions_of_bonding": 3, "is_polar": true, "nearest_neighbours_Å": {"Ta–N": 1.9, "La–N": 2.47}, "neighbours": {"La": "6 N at 2.47 to 2.94 Å, 2 Ta at 3.49 Å and 9 La at 3.55 to 3.66 Å [LaN₆ octahedron, uneven bonds, angles 71 to 100°]", "Ta": "5 N (1 at 1.90 and 4 at 2.16 Å) and 8 La at 3.49 Å", "N1": "1 Ta at 1.90 Å and 4 La at 2.61 Å", "N2": "1 Ta at 2.16 Å and 5 La at 2.47 to 2.94 Å"}, "lowest_mixture_of_other_formulas": [{"formula": "La3Ta2N6", "space_group": "I4/mmm", "share_of_atoms": 0.513, "formation_energy_eV_per_atom": -1.643, "structure_is_from": "the Materials Project"}, {"formula": "La6N5", "space_group": "C2/m", "share_of_atoms": 0.477, "formation_energy_eV_per_atom": -1.408, "structure_is_from": "Alexandria"}, {"formula": "Ta2N", "space_group": "P-31m", "share_of_atoms": 0.01, "formation_energy_eV_per_atom": -1.035, "structure_is_from": "the Materials Project"}], "energy_above_that_mixture_meV_per_atom": 29}, "notes_on_the_results": {"notes": ["Through its 6 N, La shares edges with 9 La and 2 Ta, and corners with 5 La (La–N–La 160 to 165°) and 2 Ta. Through its 5 N, Ta shares edges with 8 La, and corners with 8 La.", "The relaxed crystal is itself among the listed phases, one from Alexandria.", "No lower state came from starting with parallel or opposed spins. The first, coarse run had moments, which died in the relaxation."]}, "run_times": {"relaxation_and_ground_state": ["The learned potential PET-MAD, first guess at the structure, which DFT may not use (10 atoms): 11 s on 4 vCPUs (Intel Xeon).", "r²SCAN single point, 12 runs: from 11 s (10 atoms, 256 k-points, light settings) to 2.9 min (20 atoms, 128 k-points, spin-polarised, light settings) on 4 vCPUs, summing to 13 min.", "r²SCAN relaxation (10 atoms, 256 k-points, spin-polarised, 7 steps): 23 s on 16 vCPUs (AMD EPYC).", "r²SCAN single point with band energies (10 atoms, 256 k-points, bands at 191 k-points): 28 s on 4 vCPUs (AMD EPYC 9R45).", "r²SCAN single point with density of states (10 atoms, 6×6×6 k-mesh, 12×12×12 k-mesh for the density of states): 19 s on 4 vCPUs (AMD EPYC 9R45).", "r²SCAN+SOC single point with density of states (10 atoms, 6×6×6 k-mesh, 12×12×12 k-mesh for the density of states): 46 s on 16 vCPUs (AMD EPYC).", "Together these used 74 vCPU-minutes."]}}